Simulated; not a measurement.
{"formula": "PtSn3S8", "space_group": "R-3m", "property": "effective masses", "method": {"name": "r²SCAN+rVV10 without spin–orbit coupling or phonons, as the bare bands' conductivity masses, averaged over each edge's carriers at 300 K", "program": "The DFT code and BoltzTraP2 26.3.1"}, "notes": ["A carrier's mass is the harmonic mean over directions.", "The distance to the next band is the least at one k-point, among the states within 0.1 eV of the edge.", "Spin–orbit coupling on its heavy atoms can change the masses markedly.", "Coordinates of k are in the reciprocal axes of the conventional cell.", "The remaining notes are on the crystal's structure and ground state.", "The gap in r²SCAN+rVV10 is typically 20 to 30% too narrow, by our tests."], "caution": "Some of these results are doubtful; see the notes after them.", "structure": {"cell": {"a": 7.252, "c": 17.768}, "sites": [["Pt", "3a", 0, 0, 0], ["Sn", "9e", 0.5, 0, 0], ["S", "6c", 0, 0, 0.2502], ["S", "18h", 0.1565, 0.8435, 0.0778]], "relaxed_in": "r²SCAN+rVV10", "starting_structure": "a calculated one from the Alexandria database"}, "values": {"electron_mass_mₑ": 0.49, "electron_masses_by_direction_mₑ": {"in the ab plane": 0.45, "along c": 0.58}, "electron_density_of_states_mass_mₑ": 0.99, "effective_density_of_conduction_states_at_300_K_per_cm3": 2.5e+19, "conduction_bottom_at": "zone-boundary point k = (0, 0.5, 1)", "distance_to_the_next_conduction_band_eV": 1.19, "hole_mass_mₑ": 1.2, "hole_masses_by_direction_mₑ": {"in the ab plane": 1.8, "along c": 0.76}, "hole_density_of_states_mass_mₑ": 1.3, "effective_density_of_valence_states_at_300_K_per_cm3": 3.9e+19, "valence_top_at": "Γ", "distance_to_the_next_valence_band_eV": 0.06}, "ground_state": {"method": "r²SCAN+rVV10", "program": "dft", "energy_above_hull_meV_per_atom": 15, "magnetic_order": "none"}, "notes_on_the_results": {"notes": ["The gap of these bands, 1.14 eV, is well under HSE06's with spin–orbit coupling, 1.91, so their edges may be other states than the real ones, or have other shapes."], "on_the_method": {"known_error": "These bands' gap is far from HSE06's, which our tests don't cover, and a light band's mass can then be off by a factor of two or more."}}, "run_times": {"this_property": ["r²SCAN+rVV10 single point with band energies, 2 runs (12 atoms, 50 k-points): 11 s (bands at 32 k-points) and 12 s (bands at 5 k-points) on 4 vCPUs (AMD EPYC).", "r²SCAN+rVV10 single point with band energies, 4 runs (12 atoms, 50 k-points): from 13 s (bands at 190 k-points) to 21 s (bands at 320 k-points) on 16 vCPUs (AMD EPYC), summing to 71 s.", "BoltzTraP2, band interpolation and Boltzmann transport (12 atoms, 7 bands, 449 irreducible k-points): 12 s on 4 vCPUs (AMD EPYC).", "Together these used 21 vCPU-minutes."]}}